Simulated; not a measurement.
{"formula": "Ba2Pd2Zn", "space_group": "C2/c", "property": "Bader charges", "method": {"name": "r²SCAN, with Bader's analysis of the density", "program": "our DFT code", "known_error": "In our tests on over 100 crystals, our DFT code's and VASP's mean charges of an element differed by 0.01 e in the median, and by about 0.3 e at most, in perchlorates, where our DFT code's match a calculation with all the electrons."}, "notes": ["A Bader charge is not an oxidation state: in a salt it's usually smaller, and in an alloy it also counts how the atoms share the space.", "Our own script averages the atoms' charges, and gives any maximum of the density on a bond between two like atoms of a non-metal or metalloid to those atoms.", "Electrons between the atoms, as in an electride, count as an atom's unless the density has a maximum there."], "values": {"mean_charges_e": {"Ba": 1.12, "Pd": -1.01, "Zn": -0.22}, "mean_basin_volumes_Å3": {"Ba": 28.0, "Pd": 26.8, "Zn": 22.6}}, "structure": {"cell": {"a": 10.393, "b": 6.242, "c": 8.379, "beta": 103.47}, "sites": [["Ba", "8f", 0.1509, 0.1348, 0.1497], ["Pd", "8f", 0.1233, 0.3736, 0.5054], ["Zn", "4e", 0, 0.6139, 0.25]], "relaxed_in": "r²SCAN", "starting_structure": "a calculated one from the Alexandria database"}, "ground_state": {"method": "r²SCAN", "program": "our DFT code", "energy_above_hull_meV_per_atom": 31, "magnetic_order": "none"}, "run_times": {"this_property": ["Our DFT code, r²SCAN single point with Bader charges (10 atoms, 320 k-points): 22 s on 16 vCPUs (Intel Xeon)."]}}